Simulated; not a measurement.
{"formula": "Cu3PSe3S", "space_group": "Cm", "property": "dielectric response", "method": {"name": "r²SCAN perturbation theory, at 0 K", "program": "dft"}, "notes": ["In our tests on crystals that have gaps under 1.5 eV and no Pb or Bi, the electronic permittivity was up to 40% off.", "Our six compounds of Cu had electronic permittivities 15 to 38% too high.", "The indices and the reflectance, at normal incidence, hold well below the gap and above the vibrations, and the polarisability is by Clausius and Mossotti's relation. A single permittivity is a mean over directions, and the single index and the reflectance follow from the mean electronic permittivity. The principal indices are listed lowest first, and the birefringence is their spread.", "Tensors have x along a and y in the plane of a and b, and a Born tensor is that of the atom at its site's listed position, with a row for each direction of the field. An element's sites are numbered in the structure's order.", "The listed frequencies are harmonic, at Γ and transverse, with each degenerate set given once. Stability away from Γ wasn't calculated.", "The static permittivity is for a cell that keeps its shape, so it leaves out any part from a piezoelectric strain.", "The remaining notes are on the crystal's structure and ground state.", "r²SCAN puts Cu's and Ag's filled d levels too high, so such a compound's gap is typically 0.6 to 1.1 eV too narrow, and can close."], "caution": "Some of these results are doubtful; see the notes after them.", "structure": {"cell": {"a": 7.631, "b": 7.695, "c": 6.525, "beta": 125.21}, "sites": [["Cu", "2a", 0, 0, 0], ["Cu", "4b", 0.0215, 0.2646, 0.5257], ["P", "2a", 0.5215, 0, 0.0083], ["Se", "2a", 0.1551, 0, 0.7593], ["Se", "4b", 0.1388, 0.2603, 0.2568], ["S", "2a", 0.6315, 0, 0.7748]], "relaxed_in": "r²SCAN", "starting_structure": "a calculated one from the Open Quantum Materials Database"}, "values": {"static_permittivity": 14.3, "electronic_permittivity": 12.6, "ionic_permittivity": 1.71, "refractive_index": 3.55, "principal_refractive_indices": [3.473, 3.548, 3.637], "birefringence": 0.164, "reflectance_below_the_gap": 0.314, "electronic_polarisability_Å3_per_formula_unit": 29.7, "static_permittivity_tensor": [[14.3, 0, 0.4], [0, 14.4, 0], [0.4, 0, 14.3]], "electronic_permittivity_tensor": [[12.2, 0, 0.4], [0, 12.6, 0], [0.4, 0, 13.1]], "born_charges_e": [{"site": "Cu1", "mean": 0.83, "tensor": [[0.86, 0, -0.13], [0, 1.05, 0], [-0.04, 0, 0.58]]}, {"site": "Cu2", "mean": 0.84, "tensor": [[0.95, 0.46, 0.1], [-0.36, 0.81, -0.09], [0.1, -0.19, 0.75]]}, {"site": "P", "mean": 2.63, "tensor": [[2.68, 0, -0.1], [0, 2.55, 0], [0.02, 0, 2.67]]}, {"site": "Se1", "mean": -1.26, "tensor": [[-1.92, 0, -0.42], [0, -0.71, 0], [-0.57, 0, -1.13]]}, {"site": "Se2", "mean": -1.2, "tensor": [[-0.69, 0.07, -0.13], [0.08, -1.8, 0.46], [-0.15, 0.56, -1.11]]}, {"site": "S", "mean": -1.48, "tensor": [[-2.14, 0, 0.7], [0, -0.89, 0], [0.69, 0, -1.41]]}], "infrared_active_frequencies_cm-1": [57, 60, 75, 103, 104, 107, 146, 147, 166, 184, 190, 192, 193, 194, 212, 238, 277, 300, 352, 357, 407], "permittivity_that_each_adds": [0.03, 0.01, 0.03, 0.08, 0.06, 0.09, 0.16, 0.18, 0.11, 0.02, 0.0, 0.01, 0.03, 0.05, 0.02, 0.0, 0.0, 0.01, 0.26, 0.27, 0.28], "other_optical_frequencies_cm-1": [], "highest_polar_longitudinal_frequency_cm-1": 421}, "ground_state": {"method": "r²SCAN", "program": "dft", "energy_above_hull_meV_per_atom": 11, "magnetic_order": "none"}, "notes_on_the_results": {"notes": ["The k-mesh may be coarse for the vibrations. It wasn't refined further, since a small error in their forces would change the static permittivity by under 4%.", "The least direct gap is only 0.52 eV in r²SCAN, whose gaps are usually too narrow, so the electronic permittivity and the figures that follow from it may be too large. In our tests r²SCAN's ε∞ was 7% above measurement in GaAs, but 29% in Cu₂O, whose band edge has d states.", "Of the 1.71 that the ions add to the mean permittivity, 0.28 comes from the vibration at 407 cm⁻¹ (kinetic energy 61% P and 37% S), 0.27 from that at 357 cm⁻¹ (80% P and 10% Se) and 0.26 from that at 352 cm⁻¹ (84% P and 13% Se). The lowest vibration that adds 0.1 or more is at 146 cm⁻¹ (72% Cu and 26% Se), and adds 0.16. The polar vibrations' mean frequency, weighted by what each adds and taken over inverse squares, is 180 cm⁻¹. That leaves out those under 103 cm⁻¹, which together add only 0.07.", "The lowest optical vibration's kinetic energy is 66% Cu and 32% Se, and the highest one's 61% P and 37% S.", "The remaining notes are on the crystal's structure and ground state.", "The crystal lies 11 meV per atom above another structure of this formula, one from our own calculations in space group Pmn2_1."], "on_the_method": {"known_error": "In our tests against measurements, in r²SCAN, electronic permittivities over 5, in transition metals' compounds, were typically 16% too high (12 crystals), and static ones under 20 in those compounds were 13% off (10, mostly measured at room temperature)."}}, "run_times": {"this_property": ["r²SCAN DFPT Γ-point phonons, permittivity and Born charges with their ground state (8 atoms, 245 k-points, 245-point k-mesh for the density and further k-points of its own for the field's response): 1.9 min on 16 vCPUs (AMD EPYC)."]}}